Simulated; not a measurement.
{"formula": "Ca3Zn2Sn4", "space_group": "C2/m", "property": "surface energy and work function", "of": {"face": "(3 1 -1)", "termination": "Zn, with CaSn at 0.32 Å beneath it as cut"}, "method": {"name": "r²SCAN on a slab", "program": "dft"}, "notes": ["The slab is bare and stoichiometric. A learned potential (PET-OMat) chose its cut and starting positions, from which r²SCAN relaxed it.", "The values leave out spin–orbit coupling."], "caution": "Some of these results are doubtful; see the notes after them.", "values": {"surface_energy_J_per_m2": null, "work_function_eV": null}, "structure": {"cell": {"a": 12.044, "b": 4.501, "c": 8.779, "beta": 103.82}, "sites": [["Ca", "2a", 0, 0, 0], ["Ca", "4i", 0.3809, 0, 0.3026], ["Zn", "4i", 0.2925, 0, 0.6142], ["Sn", "4i", 0.0789, 0, 0.3886], ["Sn", "4i", 0.2979, 0, 0.9261]], "relaxed_in": "r²SCAN", "starting_structure": "a calculated one from the Alexandria database", "slab": {"atoms": 36, "thickness_A": 11.8, "surface_cell": {"a": 9.05, "b": 9.65, "gamma": 63.6}}}, "ground_state": {"method": "r²SCAN", "program": "dft", "energy_above_hull_meV_per_atom": 36, "magnetic_order": "none"}, "notes_on_the_results": {"notes": ["More than 3.5 Å below the face, neighbouring atoms move 0.9 Å against each other as the slab relaxes, so it may no longer be a piece of this crystal. So its figures are unreliable, and none is given as a value.", "The cut breaks 12.8 Ca–Sn (3.23 to 3.80 Å), 5.1 Ca–Zn (3.16 to 3.27 Å), 2.6 Ca–Ca (4.00 Å), 2.6 Sn–Sn (2.97 to 3.03 Å), 2.6 Zn–Sn (2.74 Å) and 1.3 Zn–Zn (3.03 Å) bonds per nm², for the two new faces together."], "on_the_method": {"known_error": "None applies, since it gives no value."}}, "run_times": {"this_property": ["The learned potential PET-OMat, first guess at the structure, which DFT may not use (9 atoms): 8 s on 4 vCPUs (AMD EPYC).", "The learned potential PET-OMat, screening and relaxations of candidate slabs, 3 runs (at most 112 atoms): from 31 s (1 face) to 5.2 min (16 faces) on 16 vCPUs (Intel Xeon), summing to 6.3 min.", "r²SCAN relaxation in a fixed cell, 4 runs (cell with vacuum): from 50 s (18 atoms, 64 k-points, 5 steps) to 3.4 min (36 atoms, 16 k-points, 8 steps) on 16 vCPUs (Intel Xeon), summing to 6.7 min.", "r²SCAN single point, 7 runs: from 27 s (9 atoms, 1,152 k-points) to 2.2 min (36 atoms, 36 k-points, cell with vacuum) on 16 vCPUs, summing to 6.1 min.", "Together these used 5.1 vCPU-hours.", "These runs were for 4 cuts of its faces together."]}}